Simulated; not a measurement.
{"formula": "Pd(NO3)2", "space_group": "P2_1/c", "property": "lattice thermal conductivity", "of": {"temperature_K": 600}, "method": {"name": "the phonons' Boltzmann equation with three-phonon, four-phonon and isotope scattering, and wave-like tunnelling between branches, on forces from r²SCAN+rVV10", "program": "The DFT code, phono3py 4.13 and FourPhonon 1.3, with our own scripts for the force constants", "known_error": "In our tests near 300 K, some in PBEsol, crystals that were too anharmonic for this method or had imaginary modes came out at 0.3 to 4 times the measured value."}, "notes": ["The crystal is taken as perfectly ordered, and any mixing of its elements on one kind of site, as in a solid solution, would usually lower the conductivity, and greatly if their masses differ widely.", "An element's sites are numbered in the order in which the structure lists them.", "Wavevectors q are in the reciprocal axes of the conventional cell.", "The remaining notes are on the crystal's structure and ground state.", "In our tests on compounds of Rh, Ir, Pd, Pt or Au with oxygen or a halogen, the gap in r²SCAN+rVV10 was typically 30 to 50% narrower than HSE06's, which may itself be too wide."], "caution": "Some of these results are doubtful; see the notes after them.", "structure": {"cell": {"a": 4.61, "b": 5.93, "c": 8.138, "beta": 108.53}, "sites": [["Pd", "2a", 0, 0, 0], ["N", "4e", 0.2939, 0.1848, 0.328], ["O", "4e", 0.031, 0.1935, 0.2099], ["O", "4e", 0.3315, 0.1919, 0.9614], ["O", "4e", 0.5015, 0.0684, 0.3171]], "relaxed_in": "r²SCAN+rVV10", "starting_structure": "a calculated one from the Materials Project"}, "values": {"conductivity_W_per_m_K": null}, "ground_state": {"method": "r²SCAN+rVV10", "program": "dft", "energy_above_hull_meV_per_atom": 0, "magnetic_order": "none"}, "notes_on_the_results": {"notes": ["The conductivity isn't settled, since the calculation gives its phonons a mean width of 12.3% of their frequencies, which is too wide for the method, whose limit is 8%. That width may be the method's error, since the crystal has stiff bonds, with phonons up to 1571 cm⁻¹, and where such bonds swing, as in a molecular ion, this method can overstate four-phonon scattering. Without four-phonon scattering, whose calculated rates are unsure once they are so high, the mean width would be 2.8%. The fitted force constants give no imaginary phonon.", "Much of the heat would pass by tunnelling between modes, which this method overestimates in a crystal of weakly bound layers, chains or molecules. The solution itself came to 1.27 W/(m K), as a mean over directions. That and the figures below may be far off, and count as no values. In our tests, crystals that were too anharmonic mostly came out at 0.4 to 0.9 times their measured conductivities, but CuI at 4 times. The force constants were fitted to the forces in 78 randomly displaced supercells, with Born charges found by perturbation theory with r²SCAN.", "By direction, the solution came to 0.86 W/(m K) along a, 1.27 along b and 1.73 along c, and its principal values are 0.80, 1.27 and 1.74. The lowest lies 4° from the normal to b and c. The lowest isn't settled, since much of it is tunnelling between modes, which this method overestimates across weakly bound layers or chains.", "The heat capacity is 2.90 MJ/(m³ K). In displacements as large as classical thermal motion's, the cubic forces are 17% of the harmonic ones. The strongest bonds set that figure, which says little of a loosely held atom. Over all the modes, most of which carry little heat, the phonons' widths are on average 12.3% of their frequencies, and would be 2.8% without four-phonon scattering. Four-phonon collisions make 46% of the scattering of those that carry the heat.", "Half of the heat is carried by phonons below 46 cm⁻¹, and nine tenths below 331, in a spectrum that reaches 1571 and whose widest gap runs from 435 to 738. Half is carried by free paths of over 4.7 nm, in modes that hold 0.99% of the heat capacity. Half is carried by phonons that are faster than 2.4 km/s, and half by those that live longer than 1.8 ps. These medians follow whichever modes still carry the heat, so more scattering can raise them.", "By frequency, in steps of 50 cm⁻¹ from zero, the shares of the heat are 53, 27, 5, 1, 1, 2, 1 and 5%, with 4% above 400. By branch, counted from the lowest at each wavevector, the first 6 carry 21, 24, 24, 8, 4 and 1%, and the other 48 together 18%.", "These are the 8 modes with the largest shares of the heat on this mesh of 385 wavevectors, each with its number of equivalent wavevectors, its frequency, speed and lifetime, and their joint share: branch 3 at q = (1/11, 1/7, 0), ×4, 39 cm⁻¹, 3.7 km/s, 5.5 ps, 3.3%; branch 3 at q = (0, 1/7, 0), ×2, 31 cm⁻¹, 3.7 km/s, 8.1 ps, 3.0%; branch 3 at q = (0, 0, 1/5), ×2, 41 cm⁻¹, 4.8 km/s, 4.7 ps, 3.0%; branch 3 at q = (1/11, 0, −1/5), ×2, 42 cm⁻¹, 4.7 km/s, 4.1 ps, 2.3%; branch 2 at q = (0, 1/7, 0), ×2, 26 cm⁻¹, 3.2 km/s, 7.5 ps, 2.1%; branch 2 at q = (1/11, 1/7, 0), ×4, 26 cm⁻¹, 3.0 km/s, 5.0 ps, 1.9%; branch 2 at q = (1/11, 0, 0), ×2, 15 cm⁻¹, 2.5 km/s, 14 ps, 1.9%; branch 2 at q = (0, 0, 1/5), ×2, 26 cm⁻¹, 2.9 km/s, 7.7 ps, 1.8%. The modes nearest Γ also stand for the longer waves that the mesh misses, so their shares, and those of the lowest frequencies, depend on the mesh. The four-phonon rates are sampled at random, so the lifetime and share of a mode that is scattered mostly that way can be far off.", "It would be 81% higher without four-phonon scattering, the same with one isotope of each element, and the same by relaxation times, which treat every collision as resisting the flow. Tunnelling between modes gives 42% of it, or 0.53 W/(m K), which is left out of the shares of the heat above. Our own correction for the longest sound waves, which phono3py's mesh samples poorly, gives 8% of the conductivity. In grains of 100 nm, whose walls scatter every phonon, it is 1.20 W/(m K), or 94% as much. Of the heat in those grains, tunnelling aside, half is carried below 50 cm⁻¹ and nine tenths below 340, and the lowest three branches carry 67%. Tunnelling isn't calculated again for the mean values without four-phonon scattering, with one isotope of each element and in grains, but is held at 0.53 W/(m K).", "By the fitted force constants, the lowest optical mode at Γ is 75 cm⁻¹, with 61% of its kinetic energy on Pd and 38% on O (24% on O3); and the lowest mode of the waves that double the cell, at q = (0, 0, 1/2), is 38 cm⁻¹, moving the atoms mostly along a, with 45% of its kinetic energy on Pd, 44% on O (18% on O3 and 14% on O2) and 11% on N. Under 40 cm⁻¹ the fit can be off by tens of cm⁻¹, and can hide a weak instability.", "At 600 K its phonons are strongly damped. Heat then also shifts their frequencies, which is left out, and can change the value by a third or more. The widths and the four-phonon share may be too high, and the conductivity too low, since the crystal has stiff bonds, with phonons up to 1571 cm⁻¹, and where such bonds swing, as in a molecular ion, this method can overstate four-phonon scattering.", "A separate calculation of its harmonic spectrum, by frozen waves, found no imaginary mode at its own wavevectors."]}, "run_times": {"this_property": ["Drawing of randomly displaced supercells: 3 s on 4 vCPUs (AMD EPYC).", "r²SCAN+rVV10 single point, 82 runs: from 10 s (54 atoms, 12 k-points) to 48 s (90 atoms, 3×3×3 k-mesh) on 16 vCPUs (AMD EPYC), summing to 22 min.", "r²SCAN DFPT permittivity and Born charges with their ground state (18 atoms, 72 k-points, further k-points of its own for the field's response): 14 s on 16 vCPUs (AMD EPYC).", "phono3py and FourPhonon, phonon Boltzmann transport with three-phonon scattering and randomly sampled four-phonon processes, after a fit of force constants to given forces (18 atoms, 385 three-phonon q-points): 4.8 min on 16 vCPUs (Intel Xeon).", "Together these used 7.3 vCPU-hours."]}}